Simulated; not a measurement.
{"reaction": "Mn(CO)5 → Mn(CO)4 + CO", "what": "Loss of CO from pentacarbonylmanganese as a neutral molecule, in the gas", "ligands": {"CO": "carbonyl"}, "about": "Each species is calculated as one uncharged molecule in vacuum, in its lowest form found, whatever its form in a real solid, liquid or vapour. Molecules are chosen to fill series, and some have never been made.", "series": ["Loss of CO from M(CO)5 as a neutral molecule, in the gas"], "method": {"program": "The DFT code, in Gaussian basis sets, with all electrons and scalar relativity (X2C).", "structures": "Shapes, conformers and spins were searched with the learned potential OrbMol-v2. The lowest few of each spin were then relaxed in PBE0-D3(BJ), which also gave the harmonic vibrations. That used x2c-TZVPPall on C and H, and the energies' basis on other atoms.", "energies": "Single points on those structures, each with a search for lower electronic states, in x2c-TZVPPall (quadruple zeta from K on) with added diffuse functions, and with no counterpoise correction. Open shells are unrestricted, and so is a singlet where that lowers it. Each species has the spin that is lowest in ωB97M-V, which is the main method. ωB97M(2) is a double hybrid. Its second-order term can fail badly for a partly filled d shell, above all in the first row.", "thermal_terms": "An ideal gas at 1 bar, of rigid rotors with PBE0-D3(BJ)'s unscaled harmonic vibrations. The entropy of modes under about 100 cm⁻¹ is damped by Grimme's formula. Only one conformer counts, so entropies and free energies of floppy molecules are rough. All the methods share these terms, and the spin–orbit shift.", "charges_and_bond_orders": "Intrinsic charges and spin populations come from the DFT code's own form of intrinsic atomic orbitals, and bond orders are Wiberg–Mayer indices in similar orbitals.", "spin_orbit_coupling": "Only degenerate radicals' first-order lowering is counted, from their PBE0 orbitals, or for a free atom from the DFT code's built-in PBE atom."}, "check_against_measurements": "On 25 measured binding enthalpies of neutral ligands (mostly CO on transition metals, and amines and ethers on group 13), ωB97M-V is off by a mean of 13 kJ/mol (12%), and misses the marks that were set beforehand. Its changes between like molecules are 52% off, and 23 of the 27 clear ones have the right sign. The other methods' mean errors are PBE0-D3(BJ) 14% (a miss), r²SCAN-D4 17% (a miss), ωB97M(2) 27% (a miss), CCSD(T) 9.9% on 18. CCSD(T)'s leaves out 2 cases with a free Cu atom or opposed spins, withheld by a rule made after this check showed that such values can be far off.", "check_of_the_search": "Of 139 random reactions that were searched again, with 2.5 times the effort and other random starts, 0 of 263 species and 2 of 32 saddles came out over 4 kJ/mol lower. The largest fall in a barrier was 41 kJ/mol (13%). The reaction enthalpies moved by a mean of 0.1 kJ/mol (0.04%). That leaves out 1 whose repeat hadn't ended.", "doubts": ["Some of these results are doubtful; see the notes after them."], "products_less_reactants": {"enthalpy_at_298_K_kJ_per_mol": {"ωB97M-V": 168.4, "PBE0-D3(BJ)": 181.1, "r²SCAN-D4": 200.2, "ωB97M(2)": 237.3}, "agreement": "The 4 values agree on its sign. They span 69 kJ/mol, or 41% of ωB97M-V's.", "its_parts_kJ_per_mol": {"ωB97M-V electronic energy": 176.5, "spin–orbit shift": 0.0, "PBE0-D3(BJ) zero-point energy": -12.1, "heating to 298 K": 4.0}, "PBE0-D3(BJ)_entropy_at_298_K_J_per_mol_K": 163, "ωB97M-V_Gibbs_energy_at_1_bar_kJ_per_mol": {"298 K": 120, "500 K": 86, "700 K": 53}, "D3(BJ)_dispersion's_part_of_PBE0's_value_kJ_per_mol": 10.1}, "the_broken_bond_in_PBE0-D3(BJ)": {"ligand": "CO", "distances_Å": {"Mn–C": 1.841}, "bond_order": 0.79, "relaxed_force_constant_N_per_m": 255, "ligand's_intrinsic_charge_e": -0.08, "ligand's_Bader_charge_e": -0.18, "electronic_energy_to_part_the_unrelaxed_fragments_kJ_per_mol": 205, "their_relaxation_afterwards_kJ_per_mol": {"the rest": -15, "the ligand": -1}}, "ceilings_on_the_rate": {"method": "A rough ceiling, as no path was searched: the equilibrium constant, times the rate at which the two products would rejoin if every collision of hard spheres 5 Å across did so, and at most kT/h. A barrier to rejoining, a change of spin or the need to line up makes the real rate lower, perhaps by powers of ten. It's the forward rate alone, in the high-pressure limit, so a small molecule at a reactor's pressure can be far slower, and a surface far faster. The rates aren't checked against measurements, and an error of 10 kJ/mol changes one 8-fold at 300 °C. The methods share their entropies, whose error can be tenfold too, and isn't in the spread.", "200 °C": {"log10_of_the_rate_per_s": {"ωB97M-V": -0.1, "PBE0-D3(BJ)": -1.5, "r²SCAN-D4": -3.6, "ωB97M(2)": -7.7}, "spread_across_methods_in_powers_of_ten": 7.6, "in_ωB97M-V": {"set_by": "the products' parting", "ΔH_kJ_per_mol": 168, "log10_of_the_prefactor_of_exp(−ΔH/RT)_per_s": 18.4}}, "300 °C": {"log10_of_the_rate_per_s": {"ωB97M-V": 3.1, "PBE0-D3(BJ)": 1.9, "r²SCAN-D4": 0.2, "ωB97M(2)": -3.2}, "spread_across_methods_in_powers_of_ten": 6.3, "in_ωB97M-V": {"set_by": "the products' parting", "ΔH_kJ_per_mol": 167, "log10_of_the_prefactor_of_exp(−ΔH/RT)_per_s": 18.3}}, "400 °C": {"log10_of_the_rate_per_s": {"ωB97M-V": 5.3, "PBE0-D3(BJ)": 4.3, "r²SCAN-D4": 2.9, "ωB97M(2)": 0.0}, "spread_across_methods_in_powers_of_ten": 5.4, "in_ωB97M-V": {"set_by": "the products' parting", "ΔH_kJ_per_mol": 166, "log10_of_the_prefactor_of_exp(−ΔH/RT)_per_s": 18.2}}}, "species": [{"species": "Mn(CO)5", "name": "pentacarbonylmanganese", "formula": "C5MnO5", "spin": "doublet", "⟨S²⟩_in_ωB97M-V": 0.757, "spins_tried": ["doublet", "quartet"], "starts_relaxed": {"by the learned potential": 21, "by DFT, until clearly higher": 2}, "in_PBE0-D3(BJ)": {"bonds_to_the_centre": [{"ligand": "CO", "count": 4, "distances_Å": {"Mn–C": 1.841}, "bond_order": 0.79, "relaxed_force_constant_N_per_m": 255, "ligand's_intrinsic_charge_e": -0.08}, {"ligand": "CO", "count": 1, "distances_Å": {"Mn–C": 1.802}, "bond_order": 0.86, "relaxed_force_constant_N_per_m": 282, "ligand's_intrinsic_charge_e": -0.11}], "angles_degrees": {"C–Mn–C": [89, 96, 167]}, "centre's_charge_e": {"intrinsic": 0.44, "Bader": 0.93}, "centre's_intrinsic_spin_population": 0.58, "dipole_moment_D": 0.68, "highest_filled_level_eV": -6.46, "orbital_gap_eV": 2.96, "zero_point_energy_kJ_per_mol": 112.8, "entropy_at_298_K_J_per_mol_K": 437, "strongest_harmonic_infrared_bands_[cm⁻¹,km/mol]": [[476, 51], [562, 4], [677, 230], [688, 122], [2100, 4648]], "atoms_Å": "Mn 0.000 0.000 0.000; C 1.681 0.532 -0.528; O 2.715 0.863 -0.866; C -0.829 0.385 -1.553; O -1.353 0.628 -2.535; C -1.492 -0.619 0.882; O -2.421 -0.999 1.416; C -0.251 1.648 0.781; O -0.411 2.669 1.254; C 0.440 -1.736 -0.426; O 0.706 -2.806 -0.701"}}, {"species": "Mn(CO)4", "name": "tetracarbonylmanganese", "formula": "C4MnO4", "spin": "doublet", "⟨S²⟩_in_ωB97M-V": 0.779, "spins_tried": ["doublet", "quartet"], "electronic_energies_of_other_low_spins_over_this_one_kJ_per_mol": {"quartet": {"ωB97M-V": 8.3, "PBE0-D3(BJ)": 27.7, "r²SCAN-D4": 30.8, "ωB97M(2)": 47.0}}, "starts_relaxed": {"by the learned potential": 34, "by DFT, until clearly higher": 3}, "in_PBE0-D3(BJ)": {"bonds_to_the_centre": [{"ligand": "CO", "count": 4, "distances_Å": {"Mn–C": 1.845}, "bond_order": 0.83, "relaxed_force_constant_N_per_m": 236, "ligand's_intrinsic_charge_e": -0.09}], "angles_degrees": {"C–Mn–C": [90, 179]}, "centre's_charge_e": {"intrinsic": 0.38, "Bader": 0.91}, "centre's_intrinsic_spin_population": 1.33, "dipole_moment_D": 0.0, "highest_filled_level_eV": -6.33, "orbital_gap_eV": 3.03, "zero_point_energy_kJ_per_mol": 87.3, "entropy_at_298_K_J_per_mol_K": 402, "strongest_harmonic_infrared_bands_[cm⁻¹,km/mol]": [[471, 171], [604, 5], [660, 183], [2062, 5136], [2107, 1]], "atoms_Å": "Mn 0.000 0.000 0.000; C 0.782 -1.261 -1.097; O 1.270 -2.039 -1.770; C -0.754 1.259 1.118; O -1.215 2.036 1.813; C 0.809 1.346 -0.969; O 1.302 2.177 -1.573; C -0.839 -1.344 0.946; O -1.363 -2.173 1.526"}}, {"species": "CO", "name": "carbon monoxide", "formula": "CO", "smiles": "[C-]#[O+]", "spin": "singlet"}], "notes_on_the_results": {"doubts": ["The reaction energy by ωB97M(2) lies 37 kJ/mol outside the range of ωB97M-V, PBE0-D3(BJ) and r²SCAN-D4. Either side may be wrong, as where one determinant describes a species badly.", "In ωB97M-V the quartet of Mn(CO)4 is only 8 kJ/mol higher, which is too little to be sure of its spin."]}, "run_times": ["search over shapes, conformers and spins, with the learned potential OrbMol-v2, 3 runs (2 to 11 atoms): 11 to 81 s each on 4 vCPUs (AMD EPYC, Intel Xeon).", "PBE0-D3(BJ) relaxations and vibrations, in the DFT code (11 atoms): 426 s on 8 vCPUs (AMD EPYC).", "single points in four functionals, with PBE0's charges and bond orders, in the DFT code (11 atoms): 73 s on 8 vCPUs (AMD EPYC).", "PBE0-D3(BJ) relaxations and vibrations, in the DFT code, 2 runs (2 to 9 atoms): 6 to 2,728 s each on 4 vCPUs (AMD EPYC).", "single points in four functionals, with PBE0's charges and bond orders, in the DFT code, 3 runs (2 to 9 atoms): 9 to 488 s each on 4 vCPUs (AMD EPYC).", "CCSD(T) in a triple-zeta basis, and MP2 in a quadruple-zeta one, in the DFT code, in which at least one calculation stopped for want of memory, 3 runs (9 to 11 atoms): 581 to 860 s each on 16 vCPUs (AMD EPYC).", "CCSD(T) in a triple-zeta basis, and MP2 in a quadruple-zeta one, in the DFT code, 3 runs (9 to 11 atoms): 1,425 to 11,641 s each on 32 vCPUs (AMD EPYC, Intel Xeon).", "CCSD(T) in a triple-zeta basis, and MP2 in a quadruple-zeta one, in the DFT code (2 atoms): 3 s on 4 vCPUs (AMD EPYC).", "PBE0-D3(BJ) single points of the two unrelaxed fragments, in the DFT code (9 atoms): 30 s on 4 vCPUs (AMD EPYC)."]}